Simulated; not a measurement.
{"series": "Core levels after adsorption of compounds of W on hydroxylated α-Al₂O₃(0001), with 15.3 bridging OH per nm²", "what_changes": "the ligands", "about": "These values are gathered from the members' own records, and the series may have further members that aren't given here. A pair of members is compared in the methods that have both. The methods disagree on it if two put it in opposite orders, each by more than any stated margin, and it's otherwise too close to tell if one is within that margin. Signs are counted likewise. A percentage is null where the mean size is within the margin. Agreement between methods doesn't show that they're right.", "quantities": [{"quantity": "F 1s binding energy from the clean face's vacuum level, in eV", "methods_and_checks": ["Plane-wave PAW DFT in VASP 6.6.1, as the difference of total energies with and without a core hole, corrected on a surface for the hole's periodic images. Each functional takes the same structure, which r²SCAN+rVV10 in our DFT code relaxed, mostly from a learned potential's proposal. Each element's binding energies are tied to one measured line, so the functionals' agreement on their size shows little, and it's their changes between members that test them. The runs have a frozen core, and on our test molecules r²SCAN's 2p shifts of Al, Si, P and S were on average 6 to 7% larger than all-electron PySCF's, by up to 0.6 eV, and some metals' were off by as large a share or more. A small shift whose initial- and final-state parts nearly cancel can be off by a larger one. A member with unlike atoms of an element gives the sort that its note names. Unless the quantity names an element, that atom can be of another element from one member to the next, as the one that binds comes first. Outside metals each face has its own zero, its vacuum level, so a change of binding energy between faces includes that of their potentials, and spectra wouldn't show it as it stands. Members can differ in their site and coverage, and their own records have the known errors."], "members": [{"member": "WOF4", "note": "1s of F in WOF4, bonded to W; its own record has a doubt; its sort is unchecked against measurements. Its energy was slow to settle, probably as electrons drifted into a level that the hole pulls down, so every functional's value may include some or all of that transfer.", "r²SCAN": 690.87, "HSE06": 690.86, "PBEsol": 690.83}, {"member": "WF6", "note": "1s of F in WF6, bonded to W; the mean of 5 at 689.33 and 1 at 690.00 in r²SCAN; its own record has a doubt; its sort is unchecked against measurements. At least one line's energy was slow to settle, probably as electrons drifted into a level that the hole pulls down, so every functional's value may include some or all of that transfer. At least one line's values, but for PBEsol's, are from a second start, which stops sooner, with less transfer of electrons, and where a transfer is real the first may be the better.", "r²SCAN": 689.44, "HSE06": 689.5, "PBEsol": 689.41}], "agreement": {"margin": 0.1, "all methods": {"on_each_member's_sign": {"agree": 2, "disagree": 0}, "on_each_pair's_order": {"agree": 1, "disagree": 0}}, "HSE06 against r²SCAN": {"on_each_member's_sign": {"agree": 2, "disagree": 0}, "on_each_pair's_order": {"agree": 1, "disagree": 0}, "mean_difference": 0.025, "mean_absolute_difference_as_percent_of_the_mean_size": 0.0, "mean_absolute_difference_in_changes_between_members_as_percent_of_their_mean_size": 4.9}, "PBEsol against r²SCAN": {"on_each_member's_sign": {"agree": 2, "disagree": 0}, "on_each_pair's_order": {"agree": 1, "disagree": 0}, "mean_difference": -0.035, "mean_absolute_difference_as_percent_of_the_mean_size": 0.0, "mean_absolute_difference_in_changes_between_members_as_percent_of_their_mean_size": 0.7}}}, {"quantity": "O 1s binding energy from the clean face's vacuum level, in eV", "methods_and_checks": ["Plane-wave PAW DFT in VASP 6.6.1, as the difference of total energies with and without a core hole, corrected on a surface for the hole's periodic images. Each functional takes the same structure, which r²SCAN+rVV10 in our DFT code relaxed, mostly from a learned potential's proposal. Each element's binding energies are tied to one measured line, so the functionals' agreement on their size shows little, and it's their changes between members that test them. The runs have a frozen core, and on our test molecules r²SCAN's 2p shifts of Al, Si, P and S were on average 6 to 7% larger than all-electron PySCF's, by up to 0.6 eV, and some metals' were off by as large a share or more. A small shift whose initial- and final-state parts nearly cancel can be off by a larger one. A member with unlike atoms of an element gives the sort that its note names. Unless the quantity names an element, that atom can be of another element from one member to the next, as the one that binds comes first. Outside metals each face has its own zero, its vacuum level, so a change of binding energy between faces includes that of their potentials, and spectra wouldn't show it as it stands. Members can differ in their site and coverage, and their own records have the known errors."], "members": [{"member": "WOF4", "note": "1s of O in WOF4, bonded to W; its own record has a doubt; its sort is unchecked against measurements. Its energy was slow to settle, probably as electrons drifted into a level that the hole pulls down, so every functional's value may include some or all of that transfer. Its values, but for PBEsol's, are from a second start, which stops sooner, with less transfer of electrons, and where a transfer is real the first may be the better.", "HSE06": 536.87, "PBEsol": 536.63}, {"member": "WOCl4", "note": "1s of O in WOCl4, bonded to W; its own record has a doubt; its sort is unchecked against measurements. Its energy was slow to settle, probably as electrons drifted into a level that the hole pulls down, so every functional's value may include some or all of that transfer.", "r²SCAN": 535.63, "HSE06": 535.78, "PBEsol": 535.65}]}, {"quantity": "shift from the substrate's own line, of a surface atom that the species has changed, in eV", "methods_and_checks": ["Plane-wave PAW DFT in VASP 6.6.1, as the difference of total energies with and without a core hole, corrected on a surface for the hole's periodic images. Each functional takes the same structure, which r²SCAN+rVV10 in our DFT code relaxed, mostly from a learned potential's proposal. Each element's binding energies are tied to one measured line, so the functionals' agreement on their size shows little, and it's their changes between members that test them. The runs have a frozen core, and on our test molecules r²SCAN's 2p shifts of Al, Si, P and S were on average 6 to 7% larger than all-electron PySCF's, by up to 0.6 eV, and some metals' were off by as large a share or more. A small shift whose initial- and final-state parts nearly cancel can be off by a larger one. A member with unlike atoms of an element gives the sort that its note names. Unless the quantity names an element, that atom can be of another element from one member to the next, as the one that binds comes first. Outside metals each face has its own zero, its vacuum level, so a change of binding energy between faces includes that of their potentials, and spectra wouldn't show it as it stands. Members can differ in their site and coverage, and their own records have the known errors."], "members": [{"member": "WOF4", "note": "1s of surface O bonded to H and Al, and to W of the species; its sort is unchecked against measurements", "r²SCAN": 1.82, "HSE06": 1.88, "PBEsol": 1.68}, {"member": "WOCl4", "note": "1s of surface O bonded to H and Al, and to W of the species; its sort is unchecked against measurements", "r²SCAN": 1.99, "HSE06": 2.05, "PBEsol": 1.86}, {"member": "WF6", "note": "1s of surface O bonded to H and Al, and to W of the species; its own record has a doubt; its sort is unchecked against measurements", "r²SCAN": 2.31, "HSE06": 2.41, "PBEsol": 2.16}], "agreement": {"margin": 0.1, "all methods": {"on_each_member's_sign": {"agree": 3, "disagree": 0}, "on_each_pair's_order": {"agree": 3, "disagree": 0}}, "HSE06 against r²SCAN": {"on_each_member's_sign": {"agree": 3, "disagree": 0}, "on_each_pair's_order": {"agree": 3, "disagree": 0}, "mean_difference": 0.0733, "mean_absolute_difference_as_percent_of_the_mean_size": 3.6, "mean_absolute_difference_in_changes_between_members_as_percent_of_their_mean_size": 8.2}, "PBEsol against r²SCAN": {"on_each_member's_sign": {"agree": 3, "disagree": 0}, "on_each_pair's_order": {"agree": 3, "disagree": 0}, "mean_difference": -0.14, "mean_absolute_difference_as_percent_of_the_mean_size": 6.9, "mean_absolute_difference_in_changes_between_members_as_percent_of_their_mean_size": 4.1}}}]}